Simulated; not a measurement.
{"formula": "CaNi2O4", "space_group": "Pnma", "property": "magnetic ground state among collinear orders", "method": {"name": "r²SCAN+U (U = 2.4 eV on Ni)", "program": "dft", "known_error": "On oxides and halides with a U in our tests, it told rightly whether a magnet has a net moment or is an antiferromagnet in 158 of 184, missed measured ordered moments by 0.3 μB on average, and gave an order to 10 of 11 that really have none. Its competing phases and elements may have used any of our builds. Put on one zero, their energies agreed within 0.13 meV per atom in nine of ten, but about one magnetic run in fifty ended in another state."}, "notes": ["The moments are spins alone, and a site's is that within a sphere whose radius is about 0.4 of its atom's shortest bond.", "A label such as Ni1 counts that element's sites, in the structure's order.", "The polarisation is averaged over about 0.1 eV."], "caution": "Some of these results are doubtful; see the notes after them.", "values": {"magnetic_order": "ferromagnetic", "kind_of_order_is_decided_in_this_method": true, "net_moment_μB_per_formula_unit": 2.0, "magnetisation_T": 0.34, "site_moments_μB": {"Ni1": 1.27, "Ni2": 1.09, "O1": -0.05, "O2": -0.12, "O3": -0.06, "O4": -0.21}, "spin_polarisation_at_fermi_level_percent": 100, "whole_band_gap_of_the_insulating_spin_eV": 3.08, "list_of_orders": [{"order": "parallel spins", "energy_meV_per_magnetic_atom": 0}, {"order": "spins opposed in none of the Ni2–Ni2 pairs at 2.95 Å, none of the Ni1–Ni1 pairs at 2.98 Å, half of the Ni1–Ni2 pairs at 3.51 Å and none at 3.58 Å", "energy_meV_per_magnetic_atom": 27}, {"order": "spins opposed in all of the Ni2–Ni2 pairs at 2.95 Å, half of the Ni1–Ni1 pairs at 2.98 Å, none of the Ni1–Ni2 pairs at 3.51 Å and none at 3.58 Å", "energy_meV_per_magnetic_atom": 34}]}, "structure": {"cell": {"a": 8.912, "b": 2.981, "c": 10.395}, "sites": [["Ca", "4c", 0.2432, 0.25, 0.1603], ["Ni", "4c", 0.0607, 0.25, 0.3878], ["Ni", "4c", 0.0829, 0.25, 0.9003], ["O", "4c", 0.0808, 0.25, 0.5744], ["O", "4c", 0.2919, 0.25, 0.842], ["O", "4c", 0.3855, 0.25, 0.5234], ["O", "4c", 0.4742, 0.25, 0.2868]], "relaxed_in": "r²SCAN+U (U = 2.4 eV on Ni)", "starting_structure": "a calculated one from the Materials Project"}, "ground_state": {"method": "r²SCAN+U", "program": "dft", "energy_above_hull_meV_per_atom": 10}, "notes_on_the_results": {"notes": ["By their coarse meshes of k-points, the list's energies can be several meV off.", "This is the lowest state found from 21 collinear starts. The list's distances and energies, per Ni, are from rougher runs with fewer k-points, on the structure relaxed from parallel spins. With the two compared states relaxed and with the full k-points, the best other state lies 21 meV per Ni higher. The list leaves out further states, from +38 up.", "The electrons with a U may settle in several states, and this is the lowest that a search found in this cell.", "It is a half-metal, with its gap in the minority spin.", "The crystal comes out as a metal with its U, which suits insulators: a U favours moments, and an order of charges or orbitals that would open a gap can be missed."]}}